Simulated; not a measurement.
{"subject": "Diffusion of one Pb adatom on V(110)", "series": ["Adatoms on V(110), in which the adatom changes", "Pb adatoms on metals' bcc (110) faces, in which the substrate's metal changes"], "substrate": "The cell has V₆₄ and one adatom, in 10.25 × 10.25 Å at 109°, and is 21.7 Å high. It was cut from the bcc crystal (a = 2.959 Å in PBEsol), with close-packed rows along x, and its lowest 32 atoms are held. The clean slab was relaxed in each semilocal method, also from one random shake, which found nothing lower by over 0.02 eV. No other reconstruction was tried, whatever the real face does.", "method": {"PBEsol": "Plane-wave PAW in the DFT code, with a cutoff of 420 eV (the middle of a smooth one), 3 × 3 k-points centred on Γ, Gaussian smearing of 0.15 eV extrapolated to zero, and a dipole correction. Sites and saddles were run without spin, unless a test of each found a lower magnetic state. Each site and saddle is converged to 0.03 eV/Å on DFT's own forces, and each saddle's DFT curvature along its path is negative or nearly zero, unless a doubt says otherwise. Forces had an SCF tolerance of 1e-6 eV an atom, which is looser than the default. Each energy had the default, and the program's search for lower electronic states. In a magnetic slab that search keeps the order of the slab's moments.", "r²SCAN+rVV10": "Converged in the same way at its own lattice constant (+0.6%), with a cutoff of 450 eV. PBEsol's points didn't give its barriers, so it had a search of its own, from those paths.", "RPBE": "Converged in the same way at its own lattice constant (+2.1%), with a cutoff of 420 eV. Its points began at PBEsol's, and it had no search of its own for other sites or paths.", "search": "The learned potential PET-OMat-S v1.0.0 and then PET-OMAD-S v1.0.0, corrected to this case's 21 PBEsol points, proposed the structures. From 6 unlike places it found 1 site and traced 2 paths between sites, and 4 exchanges with one surface atom, of which DFT followed the lowest if it came within about 0.6 eV of the hops. Every energy here is DFT's, but which sites a saddle joins, and the stability of each point in other directions, rest on that corrected potential. An exchange that DFT didn't follow can still end far below the adatom's lowest site.", "left_out": "The energies have no zero-point or thermal part, and no spin–orbit coupling. The cell is neutral, and the surface has no defects but those named."}, "known_errors": ["Against 87 measured barriers on flat faces, mostly of metals, r²SCAN+rVV10's median error is 26% (0.08 eV), more often too high than too low, which misses our mark of 20%. Between cases that share an adatom or a substrate and differ by over 0.1 eV, it has the right order in 169 of 186 pairs, with a mean error of 47% of the mean difference. The measurements have errors too, and those of different laboratories sometimes differ severalfold. On the 67 that all three have, the median errors are 25% in r²SCAN+rVV10, 26% in PBEsol and 19% in RPBE.", "Against 26 measured adsorption energies of metal atoms, nearly all on metals, r²SCAN+rVV10's median error is 26% (0.53 eV; always guessing the measured median gives 15%), and it binds too strongly in 21. That misses our mark of 10%.", "A harder search from other starts, begun on another potential, was made for 24 random cases of this sort. It changed none of 31 barriers by over 0.03 eV, and 2 more had a value in only one of the searches. Rearranged structures are only met by chance, and it met one over 0.1 eV below the usual search's lowest in 1 of those cases. In one its lowest site was 1.6 eV (20%) higher.", "In 15 random cases on flat metals, two more layers with a finer k-mesh and more vacuum changed barriers by a mean of 0.01 eV (2% of their mean size) and at most 0.03 eV, and adsorption energies by a mean of 0.04 eV (1% or less of their mean size) and at most 0.14 eV. In 1 case the larger cell gave no barrier. In one more the two cells' lowest sites were unlike structures, 2.8 eV apart.", "In 11 random cases on flat metals, a wider cell changed barriers by a mean of 0.01 eV (3% of their mean size) and at most 0.07 eV, and adsorption energies by a mean of 0.04 eV (1% of their mean size) and at most 0.11 eV. In one more the two cells' lowest sites were unlike structures, 1.1 eV apart."], "meanings": "An adsorption energy is from the clean slab and the free atom, and is negative where the atom binds. A barrier for hopping is the highest saddle on the lowest route that was found from the adatom's lowest site to a copy of it, less that site's energy. A structure counts as rearranged, and not as a site, if an atom of the slab has left its place, or if the adatom lies over 2 Å below where it would touch the slab from above (by covalent radii).", "doubts": ["Some of these results are doubtful; see the notes after them."], "energies_eV": {"barrier for hopping, in the easiest direction": {"PBEsol": 0.043, "r²SCAN+rVV10": 0.051, "RPBE": 0.033}, "adsorption energy": {"PBEsol": -4.126, "r²SCAN+rVV10": -3.953, "RPBE": -3.407}}, "agreement_between_methods": ["The barrier for hopping spans 0.018 eV among these 3 methods, or 43% of their mean size.", "The adsorption energy spans 0.719 eV among these 3 methods, or 19% of their mean size.", "They agree on the sign of each energy that more than one of them gives."], "rates_per_second": {"about": "At 25, 100, 250 and 400 °C, for crossing one copy of that saddle from the site that its barrier counts from, by transition-state theory with no tunnelling or recrossing. Every method takes PBEsol's prefactors, which treat the adatom alone, on a held slab, as a quantum harmonic oscillator. The prefactors haven't been checked against measurements, and an error of 0.1 eV in a barrier changes a rate 49-fold at 25 °C and 5.6-fold at 400 °C.", "hopping, in the easiest direction": {"prefactor": "5.6e11, 5.6e11, 5.6e11, 5.6e11 (from vibrations of 0.5, 0.9 and 2.7 THz at the site, and 0.8 and 2.8 THz across the saddle)", "note": "The barrier is under 3 kT from 25 °C in PBEsol, r²SCAN+rVV10 and RPBE. The motion is then no longer by separate hops, and the rate is only a scale.", "PBEsol": "1.1e11, 1.5e11, 2.2e11, 2.7e11", "r²SCAN+rVV10": "7.7e10, 1.2e11, 1.8e11, 2.3e11", "RPBE": "1.6e11, 2.0e11, 2.7e11, 3.2e11", "fastest_over_slowest": "2, 1.8, 1.5, 1.4"}}, "routes_in_PBEsol": {"barrier for hopping, in the easiest direction": "Routes of this height span the whole plane. On the corrected potential one of them has 1 move, of 2.6 Å, and advances by (-0.8, 2.4) Å."}, "sites_and_saddles_in_PBEsol": {"lowest site": {"place": "a long bridge (the lattice's own site)", "nearest_neighbours_A": "2 V at 2.83, 1 V at 3.13, 1 V at 3.15", "height_over_the_clean_slab's_outermost_atom_A": 2.4, "most_displaced_atom_of_the_slab": "V, by 0.05 Å", "adatom's_Bader_charge_e": -0.09, "adatom's_Hirshfeld_moment_muB": 0.0, "change_in_the_work_function_eV": -0.22, "atoms_around_the_adatom_A": "Pb 0.00 0.00 0.00; V -0.84 -1.22 -2.41; V 0.87 1.21 -2.41; V -1.66 1.17 -2.38; V 1.68 -1.18 -2.38; V -3.39 -1.21 -2.37; V 0.01 3.60 -2.37; V 0.02 -3.62 -2.37; V 3.42 1.19 -2.37"}, "saddle of the hop": {"energy_over_the_lowest_site_eV": 0.043, "place": "a short bridge", "nearest_neighbours_A": "1 V at 2.79, 1 V at 2.82", "height_over_the_clean_slab's_outermost_atom_A": 2.41, "most_displaced_atom_of_the_slab": "V, by 0.09 Å", "adatom's_Bader_charge_e": -0.06, "adatom's_Hirshfeld_moment_muB": 0.0, "change_in_the_work_function_eV": -0.25, "adatom's_rough_share_of_the_motion_along_the_path": 0.98, "atoms_around_the_adatom_A": "Pb 0.00 0.00 0.00; V -1.27 0.01 -2.48; V 1.35 -0.02 -2.47; V -0.36 -2.36 -2.34; V 0.45 2.36 -2.34; V -2.09 2.42 -2.38; V 2.18 -2.42 -2.38"}}, "in_the_other_searches": {"r²SCAN+rVV10": {"lowest site": {"place": "0.2 Å from a long bridge (the lattice's own site)", "nearest_neighbours_A": "1 V at 2.81, 1 V at 2.92, 1 V at 3.13, 1 V at 3.15", "size_of_the_adatom's_moment_muB": 0.04}, "saddle of the easiest hop": {"place": "0.6 Å from the site atop an atom", "nearest_neighbours_A": "1 V at 2.68, 1 V at 3.12", "size_of_the_adatom's_moment_muB": 0.04}}}, "clean_surface": {"work_function_eV": {"PBEsol": 4.88, "r²SCAN+rVV10": 4.93, "RPBE": 4.61}, "top_layer's_d_band_centre_from_the_Fermi_level_eV": {"PBEsol": {"V": 0.76}}, "largest_Hirshfeld_moment_of_an_atom_muB": {"PBEsol": 0.0, "r²SCAN+rVV10": 1.69, "RPBE": 0.61}}, "free_atom": {"moment_muB": {"PBEsol": 2.0, "r²SCAN+rVV10": 2.0, "RPBE": 2.0}, "has_fractional_occupations_in": ["PBEsol"]}, "notes_on_the_results": {"doubts": ["For the lowest site, the program warned in RPBE that it couldn't confirm the electronic state as the lowest.", "The clean slab is magnetic in r²SCAN+rVV10 (up to 1.69 μB on an atom) and RPBE (up to 0.61 μB on an atom), but not in PBEsol. That magnetism may be an error of the functional, which its values then carry."]}, "run_times": ["r²SCAN+rVV10 relaxation of a bulk metal in the DFT code (1 atoms): 10 s on 8 vCPUs (AMD EPYC).", "r²SCAN+rVV10 relaxation of a clean slab (64 atoms): 3,314 s on 16 vCPUs (AMD EPYC).", "PBEsol relaxation of a bulk metal in the DFT code (1 atoms): 11 s on 8 vCPUs (AMD EPYC).", "PBEsol relaxation of a clean slab, 2 runs (64 atoms): 143 to 254 s each on 16 vCPUs (AMD EPYC).", "search for sites and paths on the learned potential PET-OMat-S v1.0.0 (65 atoms): 106 s on 8 vCPUs (AMD EPYC).", "PBEsol single points that steer the search in the DFT code, 4 runs (65 atoms): 8 to 14 s each on one H100.", "search for sites and paths on the learned potential PET-OMAD-S v1.0.0, corrected to the DFT points so far, 9 runs (65 atoms): 57 to 568 s each on 8 vCPUs (AMD EPYC, Intel Xeon).", "PBEsol points that settle a minimum, and its search for lower states, in the DFT code (65 atoms): 33 s on one H100.", "PBEsol points that settle a saddle, and its search for lower states, in the DFT code, 3 runs (65 atoms): 31 to 54 s each on one H100.", "PBEsol single point of a clean slab, with the search for lower states, in the DFT code (64 atoms): 211 s on 16 vCPUs (AMD EPYC).", "PBEsol states of a free atom in the DFT code (1 atoms): 67 s on 8 vCPUs (AMD EPYC).", "PBEsol single points for the adatom's vibrations in the DFT code, 2 runs (65 atoms): 18 to 21 s each on one H100.", "r²SCAN+rVV10 single point of a clean slab, with the search for lower states, in the DFT code (64 atoms): 367 s on 16 vCPUs (AMD EPYC).", "r²SCAN+rVV10 states of a free atom in the DFT code (1 atoms): 122 s on 8 vCPUs (AMD EPYC).", "r²SCAN+rVV10 points that settle a minimum, and its search for lower states, in the DFT code, 7 runs (65 atoms): 35 to 62 s each on one H100.", "r²SCAN+rVV10 points that settle a saddle, and its search for lower states, in the DFT code, 16 runs (65 atoms): 27 to 134 s each on one H100.", "r²SCAN+rVV10 single points that steer the search in the DFT code, 24 runs (65 atoms): 14 to 25 s each on one H100.", "search for sites and paths on the learned potential PET-OMAD-S v1.0.0, corrected to the DFT points so far, 4 runs (65 atoms): 238 to 369 s each on 16 vCPUs (AMD EPYC, Intel Xeon).", "RPBE relaxation of a bulk metal in the DFT code (1 atoms): 10 s on 8 vCPUs (AMD EPYC).", "RPBE relaxation of a clean slab, 2 runs (64 atoms): 353 to 383 s each on 16 vCPUs (AMD EPYC).", "RPBE single point of a clean slab, with the search for lower states, in the DFT code (64 atoms): 347 s on 16 vCPUs (AMD EPYC).", "RPBE states of a free atom in the DFT code (1 atoms): 34 s on 8 vCPUs (AMD EPYC).", "RPBE points that settle a minimum, and its search for lower states, in the DFT code (65 atoms): 90 s on one H100.", "RPBE points that settle a saddle, and its search for lower states, in the DFT code (65 atoms): 68 s on one H100."]}